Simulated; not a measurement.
{"property": "XPS core-level shifts at a defect", "host": "α-Al₂O₃", "formula": "Al2O3", "space_group": "R-3c", "defect": "Ag on a site of Al", "symbol": "Ag_Al(+2)", "charge": 2, "method": "Every value is calculated by DFT, and not measured, in the plane-wave PAW program VASP 6.6.1. The cell has 190 sites, on a lattice from r²SCAN in our DFT code, with one mean-value k-point, a cutoff of 410 eV and the PAW files Ag, Al_GW and O. The start is the lowest state of this charge in an earlier search of many sites, shapes and spins, in r²SCAN and HSE06. Its relaxation is in the meta-GGA r²SCAN, as a closed shell. That state's bonds, charges and core levels are used to choose at most three atoms, within 5.5 Å of the defect. On that structure, r²SCAN, the screened hybrid HSE06 and the GGA PBEsol give each one's binding energy as the difference of two total energies (ΔSCF), without and with a whole core hole. Its electron leaves the cell, the valence electrons relax, and the atoms and the other core electrons are held. The hole has no spin, and there is no spin–orbit coupling. Such an energy holds a constant of the PAW file, so only its shift is given, from a reference in the same supercell. Our own code aligns each cell with the perfect one by its far atoms' core levels, and takes out the potential of a charged defect's images, as Kumagai and Oba's point charges (Phys. Rev. B 89, 195205) in the crystal's calculated static permittivity. Bader charges are from critic2, with the smooth valence density summed in the whole density's basins, so they can differ from all-electron ones. The warm-ups start from neutral atoms' density, which in a charged cell draws a harmless warning from VASP's mixer (BRMIX).", "definitions": "A positive shift is to a higher binding energy. It's that between two peaks of one sample, with one Fermi level, in the limit of few defects. A defect that moves the Fermi level also moves all the peaks together, which isn't counted. A charged defect's own potential is counted, with no screening by free carriers or by a nearby defect of the other sign. The initial-state part is from the Kohn–Sham core level in the ground state, and the screening part is the rest, which is negative where the electrons screen the hole better than at the reference. The final state is the one that an SCF with a closed shell reached, and there are no satellites, widths or intensities. Few atoms lie beside a dilute defect, so a shift doesn't show that its peak could be seen. A small v is a vacancy.", "lab_check": "This method missed its lab check, whose mark was a mean miss of 25%. On 36 shifts of a host's atom with one or two known bonds changed, r²SCAN's mean miss was 0.63 eV, or 56% of the measured shifts' mean size (59% in HSE06 and 52% in PBEsol). Of the 34 that were measured at 0.3 eV or more, it gave 33 the right sign and 1 almost no shift, but it gave the smaller shift of Si–H in silicon the wrong sign. All are lines of O, C, Si, Ge or As, so no metal's line was checked, and none was measured at a lone defect in a bulk crystal. They are of the same bond at a surface, at an interface or in a film, where its strain, screening and charge differ. Our shift was too large in 13 of the 14 where our defect was charged (mostly O–H), and too small in 15 of the 22 where it was neutral. On 6 shifts between two forms of a guest, mostly in heavily doped or implanted samples, r²SCAN's mean miss was 2.55 eV (89%), with every sign right. Most of that miss is from two shifts in SiO₂ between forms of opposite charge, which it made about 2.5 times too large.", "known_error": "In our tests in r²SCAN, a cell about twice as large moved 35 shifts at 16 charged defects by a mean 0.02 eV (1.5% of their mean size) and at most 0.08, and 12 shifts at 6 neutral ones by a mean 0.04 eV (6%) and at most 0.15, at a deep defect in silicon. A cutoff of 600 eV with harder PAW files for the light elements moved 20 shifts by a mean 0.01 eV (0.7%). Like atoms' core levels in the perfect cells differ by up to 0.04 eV, and mostly by under 0.01, so a shift of under 0.1 eV means little. Searching 47 defects again, with three times the random moves, found a state that was over 0.1 eV lower at 5 of their 154 stable charges (3%), all in oxides.", "lines": [{"line": "Ag 3d", "atom": "Ag1", "which": "the defect's own Ag", "neighbours_in_r²SCAN": "6 O at 1.98 to 2.02 Å", "Bader_charge_in_r²SCAN_e": 1.44, "against": "the line of Ag_Al(-2) in the same crystal", "no_value": {"r²SCAN": "With the core hole, the far atoms feel about half of the usual charge or less, by a rough test of ours. So unless a filled defect level is only polarised, the valence band may have given the defect much of an electron, leaving a hole spread over the cell, whose energy this cell can't give."}}, {"line": "O 1s", "atom": "O2", "which": "the O whose bonds the defect changes most, or one of several such, which is on or near a site of its own, 2.0 Å from the nearest part of the defect", "neighbours_in_r²SCAN": "3 Al at 1.88 to 1.99 Å and 1 Ag at 1.98 Å", "Bader_charge_in_r²SCAN_e": -1.29, "against": "the line of O in the perfect crystal", "no_value": {"r²SCAN": "With the core hole, the far atoms feel about half of the usual charge or less, by a rough test of ours. So unless a filled defect level is only polarised, the valence band may have given the defect much of an electron, leaving a hole spread over the cell, whose energy this cell can't give."}}, {"line": "O 1s", "atom": "O5", "which": "of the O at and around the defect, the one with the largest initial-state shift, which is on or near a site of its own, 2.0 Å from the nearest part of the defect", "neighbours_in_r²SCAN": "3 Al at 1.91 to 2.06 Å and 1 Ag at 2.02 Å", "Bader_charge_in_r²SCAN_e": -1.3, "against": "the line of O in the perfect crystal", "no_value": {"r²SCAN": "With the core hole, the far atoms feel about half of the usual charge or less, by a rough test of ours. So unless a filled defect level is only polarised, the valence band may have given the defect much of an electron, leaving a hole spread over the cell, whose energy this cell can't give."}}], "structure_in_r²SCAN": {"shape": "One Ag lies on a 6-fold site of Al, with 6 O at 1.98 to 2.02 Å.", "largest_force_eV_per_Å": 0.03, "nearest_and_most_shifted_atoms": {"columns": "atom, x, y and z (Å from the defect's middle), Bader charge (e), and initial-state shift (eV; Ag 3d, Al 2p and O 1s) from its own site in the perfect crystal, or for one of the defect's own atoms from its reference", "rows": ["Ag1 0.000 0.000 0.000 +1.44 +10.22", "O2 -0.970 -1.478 0.903 -1.29 +2.21", "O3 -0.795 1.580 0.904 -1.29 +2.20", "O4 1.766 -0.102 0.904 -1.29 +2.20", "O5 0.712 1.333 -1.338 -1.30 +2.46", "O6 -1.511 -0.050 -1.338 -1.30 +2.46", "O7 0.799 -1.283 -1.338 -1.30 +2.46", "Al8 0.000 0.000 -2.745 +2.51 +1.15", "Al9 -0.011 2.842 -0.418 +2.51 +0.84", "Al10 -2.456 -1.431 -0.418 +2.51 +0.85", "Al11 2.467 -1.411 -0.418 +2.51 +0.85", "O12 1.442 2.744 0.890 -1.67 +0.77", "O13 -3.097 -0.123 0.890 -1.67 +0.77", "O14 1.656 -2.621 0.890 -1.67 +0.77", "Al15 2.410 1.430 1.778 +2.51 +0.68", "Al16 0.033 -2.802 1.777 +2.51 +0.68"]}, "references": {"Ag_Al(-2)": "One Ag lies 0.52 Å from a 6-fold site of Al, with 6 O at 2.08 to 2.53 Å."}, "primitive_cell_Å": ["-4.7596 0.0000 0.0000", "2.3798 -4.1219 0.0000", "-2.3798 1.3740 4.3321"], "supercell_matrix": [[-2, -3, -1], [0, 2, -1], [3, 0, -1]], "nearest_image_Å": 12.7}, "run_times": ["r²SCAN relaxation in VASP, with core levels and a triplet's single point, 2 runs (190 atoms): 730 to 815 s each on 16 vCPUs (AMD EPYC).", "r²SCAN relaxation of the perfect cell in VASP, with core levels and Bader charges (190 atoms): 284 s on 16 vCPUs (AMD EPYC).", "r²SCAN single point in VASP, and its Bader charges in critic2, 3 runs (190 atoms): 200 to 226 s each on 16 vCPUs (AMD EPYC).", "r²SCAN single points without a core hole and with each, in VASP, from a semilocal warm-up, 3 runs (190 atoms): 298 to 1,095 s each on 16 vCPUs (AMD EPYC, Intel Xeon)."]}